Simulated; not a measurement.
{"formula": "Ag7In2Ga2", "space_group": "C2/m", "property": "orbital make-up of the electronic states", "method": {"name": "r²SCAN, with Löwdin's projections of the states", "program": "our DFT code", "known_error": "In our tests on 61 crystals, our DFT code and VASP agreed within 0.05 eV on a centre and 1 point on a share nine times in ten, but another choice of orbitals often changes a share by 10 to 60% of itself, and typically moves a centre by 0.1 eV, or by 0.3 for an early metal's d and 0.7 for a metal's p."}, "notes": ["Our DFT code projects the states on free atoms' orbitals, made orthogonal by Löwdin's method, and our own script averages over energy, so counts and shares are approximate.", "A shell's centre is the mean energy of the middle 80% of its filled states, over all its element's atoms, and its marks are the means around their 10% and 90% points. Its count includes its share of the bonds, so a formally empty shell has one too.", "Energies are from the Fermi level, and states are counted down to −12 eV, or −17 for In 5s, In 5p, Ga 4s and Ga 4p. A shell may have gaps between its marks, so its centre is a mean and needn't be a level. Weight in a distant band can pull a mark far out, and the centre too.", "Densities of states are of both spins, and are converged to about 5%, except beside narrow peaks and in dips. Those at the Fermi level are averaged over about 0.1 eV, so beside a steep edge they take in its tail.", "The rest of the states lies in shells that aren't named, such as most elements' outer s, or in no orbital, as between the atoms. Most metals' empty p shells aren't projected on, so their neighbours' counts and shares take in part of that weight.", "These states are calculated without spin–orbit coupling, which would split In 5p."], "values": {"filled_shells": {"Ag 4d": {"electrons_per_atom": 9.8, "centre_eV": -5.01, "lower_mark_eV": -6.3, "upper_mark_eV": -3.8}, "In 5s": {"electrons_per_atom": 1.3, "centre_eV": -5.29, "lower_mark_eV": -8.8, "upper_mark_eV": -1.2}, "In 5p": {"electrons_per_atom": 2.1, "centre_eV": -3.46, "lower_mark_eV": -7.9, "upper_mark_eV": -0.4}, "Ga 4s": {"electrons_per_atom": 1.4, "centre_eV": -5.95, "lower_mark_eV": -9.1, "upper_mark_eV": -1.4}, "Ga 4p": {"electrons_per_atom": 2.2, "centre_eV": -3.48, "lower_mark_eV": -7.3, "upper_mark_eV": -0.6}}, "states_at_the_fermi_level_per_eV_per_atom": 0.3, "mean_states_per_eV_per_atom_in_ranges_from_the_fermi_level": {"−1.5 to 0 eV": 0.31, "−0.3 to 0 eV": 0.3, "0 to 0.3 eV": 0.27, "0 to 1.5 eV": 0.26}, "shares_at_the_fermi_level_percent": {"In 5p": 28, "Ga 4p": 22, "Ag 4d": 10, "Ga 4s": 5, "In 5s": 5, "the rest": 30}, "states_at_the_fermi_level_per_eV_per_atom_of_its_element": {"Ag 4d": 0.046, "In 5s": 0.082, "In 5p": 0.47, "Ga 4s": 0.088, "Ga 4p": 0.36}}, "structure": {"cell": {"a": 5.627, "b": 9.706, "c": 7.593, "beta": 94.95}, "sites": [["Ag", "2a", 0, 0, 0], ["Ag", "4i", 0.4722, 0, 0.1826], ["Ag", "8j", 0.1983, 0.2459, 0.1762], ["In", "4h", 0, 0.3298, 0.5], ["Ga", "4i", 0.05, 0, 0.6647]], "relaxed_in": "r²SCAN", "starting_structure": "a calculated one from the Alexandria database"}, "ground_state": {"method": "r²SCAN", "program": "our DFT code", "energy_above_hull_meV_per_atom": 65, "magnetic_order": "none"}, "notes_on_the_results": {"notes": ["Within 1.5 eV of the Fermi level the density of states, per eV and atom and averaged over about 0.1 eV, is highest (0.38) at −1.20 eV. Within 1.5 eV of the Fermi level it is lowest (0.23) at +0.65 eV."]}, "run_times": {"this_property": ["Our DFT code, r²SCAN single point with density of states (11 atoms, 320 k-points, 1,764-point k-mesh for the density of states): 69 s on 16 vCPUs (Intel Xeon)."]}}